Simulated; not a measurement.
{"material": "Hf0.5Zr0.5O2 with Y on 6.25% of the cation sites, compensating vacancies on 1.56% of the O sites and uncompensated vacancies on 3.12% of the O sites, stress-free", "series": ["Hf0.5Zr0.5O2 with 2 Y on cation sites, 1 anion vacancy and n uncompensated anion vacancies, in a cell of 32 formula units, stress-free: the number n changes", "Hf0.5Zr0.5O2 with 2 X on cation sites, 1 anion vacancy and 2 uncompensated anion vacancies, in a cell of 32 formula units, stress-free: the element X changes", "Fluorite oxides with 2 Y on cation sites, 1 anion vacancy and 2 uncompensated anion vacancies, in a cell of 32 formula units, stress-free: the host changes"], "method": "Plane-wave PAW DFT in our DFT code, with static nuclei, in a neutral periodic cell of 32 formula units, Hf15Zr15Y2O61. Structures were searched with the learned potential PET-MAD, which also proposed the steps, and relaxed on r²SCAN+rVV10's forces at the k-point (¼, ¼, ¼). Values in r²SCAN, PBEsol and LDA are each relaxed again in that functional, on its own lattice, and HSE06's are single points on the r²SCAN+rVV10 structures. Energies, gaps and charges are taken on four k-points that include Γ, after a search for lower electronic states, which also tries spin in the main method and r²SCAN, and in the others if the gap is narrow. A gap is between the last filled and the first empty level there, a defect's included. The smooth cutoff is centred at 570 eV, or 510 eV in HSE06. The cell's edges are free and its angles held. The polar phase's long axis is a, its polar and spacer layers alternate along b, and its polar axis is c. Space groups are those of the pure oxides. The starting state was tested for a plateau by relaxing its atoms further, towards 0.001 eV/Å, and then its cell if they moved, and any fall of over 0.5 meV per formula unit was kept. The reversed states and any minimum on a route weren't tested so. The cations are in one fixed quasi-random arrangement. Coordinations are Hoppe's effective ones, with their weighted bond lengths. The dopants' and vacancies' sites aren't searched again in the reversed state, so it can differ in energy. Uniform reversal is a climbing elastic band on which the rows of anions along c are held in step, as is the ions' net shift along a and b. The atoms are otherwise free. A barrier is its top over the starting state. That top wasn't tested for a second unstable direction, so a lower way may lie beside it. The polarisation is half the charge that a reversal moves along c, by Berry phases. Those phases, and the images' and the reversed state's energies, are at (¼, ¼, ¼). The steepest slope is the field along c at which the band's own path would run downhill throughout. Nothing is relaxed in a field, so it only estimates the intrinsic coercive field. Real films switch by nuclei and moving walls, at lower fields. The free path holds no atoms, and its barrier depends on the cell's size. It was searched with PET-MAD, on which its way between the saddles rests. The other methods have only the saddle that is highest in the main one. PET-MAD would relax an uncompensated vacancy as a charged one, so it searched with those filled, and DFT refined the summits with them empty. So a path that begins at such a vacancy wasn't looked for.", "known_errors": ["The checks against measurements give mean differences, for r²SCAN+rVV10 unless another method is named. Our marks were set beforehand. A value's is in brackets, and changes between compositions or stresses have to be within 50% of their size, with 80% going the right way.", "The polarisation by the tetragonal route, against spontaneous ones inferred from Y-doped HfO2 films: 12% off on 3 values (mark 20%). This met our marks.", "That polarisation, against √3 times the remanent one of (111) HfO2 films with Ce, Y or Zr: 2.1 times as large on 5 values (mark 20%); the changes are 46% off; 2 of 2 go the right way. This missed our marks. A remanent value counts only the part of a film that is polar and switches.", "The steepest slope of a uniform reversal's energy against its polarisation, on the route where it's least, against the coercive fields along c of (111) HfO2 films with Ce, Y or Zr: 7.7 times as large on 5 values (mark 50%). This missed our marks. Films switch by nuclei and moving walls.", "Barriers have no measured values. Other dopants weren't checked, nor the effects of vacancies or strain.", "VASP's r²SCAN+rVV10 differs by 4% on 22 barriers (of 74 meV per formula unit on average).", "In undoped crystals, on 24 barriers (of 106 meV per formula unit on average), the differences from the RPA are 5% for r²SCAN+rVV10, 7% for r²SCAN, 5% for PBEsol, 9% for LDA and 12% for HSE06.", "The free path is searched twice, the second time harder, and the lower sound one is kept. ", "Our DFT code warns that the Berry phases' mesh is coarse, but 2×2×4 k-points changed 15 polarisations by 0.3% at most.", "Another quasi-random arrangement of the dopants changed 48 uniform barriers by 11% on average, and 37 meV per formula unit at most."], "doubts": ["Some of these results are doubtful; see the notes after them."], "starting_state": {"r²SCAN+rVV10": {"a_b_c_A": [5.26, 5.053, 5.077], "volume_per_cation_site_A3": 33.74, "by_element": {"Y": {"coordination": 6.3, "bond_A": 2.255, "bader_charge_e": 2.23}, "Hf": {"coordination": 6.5, "bond_A": 2.128, "bader_charge_e": 2.66}, "Zr": {"coordination": 6.3, "bond_A": 2.138, "bader_charge_e": 2.59}, "O": {"coordination": 3.4, "bond_A": 2.137, "bader_charge_e": -1.36}}, "mean_anion_shifts_from_fluorite_A": {"tetragonal_along_a": 0.355, "polar_along_c": 0.275, "antipolar_along_c": 0.275}}, "gap_eV": {"r²SCAN+rVV10": 1.37}}, "uniform_reversal": {"by the tetragonal structure": {"motion": "The threefold oxygens go back through their fluorite sites, and the same layers end polar.", "polarisation_uC_per_cm2": {"r²SCAN+rVV10": 47.9, "r²SCAN": 46.2, "PBEsol": 48.9, "LDA": 50.8}, "steepest_slope_as_a_field_there_and_back_MV_per_cm": {"r²SCAN+rVV10": [8.8, 7.2], "r²SCAN": [8.7, 7.2], "PBEsol": [8.9, 7.4], "LDA": [9.1, 7.1]}, "r²SCAN+rVV10": {"tetragonal_minimum": "yes", "anions'_mean_travel_against_the_cations_A": 0.541, "effective_charge_of_an_anion_over_that_travel_e": -1.96, "images": {"charge_switched_uC_per_cm2": [0.0, 5.6, 10.0, 13.6, 17.9, 24.8, 45.5, 50.6, 58.8, 66.3, 73.7, 85.1, 95.9], "largest_force_left_eV_per_A": 0.08}}, "top": {"r²SCAN+rVV10": {"a_b_c_A": [5.221, 5.081, 5.089], "volume_per_cation_site_A3": 33.75, "by_element": {"Y": {"coordination": 6.8, "bond_A": 2.268, "bader_charge_e": 2.25}, "Hf": {"coordination": 6.2, "bond_A": 2.118, "bader_charge_e": 2.67}, "Zr": {"coordination": 6.1, "bond_A": 2.139, "bader_charge_e": 2.58}, "O": {"coordination": 3.3, "bond_A": 2.136, "bader_charge_e": -1.37}}, "mean_anion_shifts_from_fluorite_A": {"tetragonal_along_a": 0.295, "polar_along_c": -0.134, "antipolar_along_c": -0.108}}, "gap_eV": {"r²SCAN+rVV10": 1.35, "HSE06": 2.02}}}, "with the layers changing roles": {"motion": "The spacer layers turn polar as the polar ones turn into spacers. Halfway is the Pbcn structure, or the tetragonal one where the antipolar shift vanishes.", "polarisation_uC_per_cm2": {"r²SCAN+rVV10": 44.5, "r²SCAN": 42.9, "PBEsol": 48.1, "LDA": 51.6}, "steepest_slope_as_a_field_there_and_back_MV_per_cm": {"PBEsol": [9.4], "LDA": [8.4, 7.6]}, "no_field": "In r²SCAN+rVV10 and r²SCAN the band takes another way, or is too irregular for one.", "antipolar_shift_near_halfway_A": {"r²SCAN+rVV10": 0.01, "r²SCAN": 0.02, "PBEsol": 0.03, "LDA": 0.01}, "r²SCAN+rVV10": {"anions'_mean_travel_against_the_cations_A": 0.53, "effective_charge_of_an_anion_over_that_travel_e": -1.86, "images": {"charge_switched_uC_per_cm2": [0.0, 2.8, 4.3, 10.0, 15.9, 22.5, 31.1, 39.3, 46.5, 58.0, 70.0, 73.5, 79.2, 87.0, 84.8, 89.0], "largest_force_left_eV_per_A": 0.81}}, "top": {"r²SCAN+rVV10": {"a_b_c_A": [5.22, 5.079, 5.084], "volume_per_cation_site_A3": 33.69, "by_element": {"Y": {"coordination": 6.7, "bond_A": 2.269, "bader_charge_e": 2.24}, "Hf": {"coordination": 6.2, "bond_A": 2.122, "bader_charge_e": 2.68}, "Zr": {"coordination": 6.2, "bond_A": 2.143, "bader_charge_e": 2.58}, "O": {"coordination": 3.3, "bond_A": 2.138, "bader_charge_e": -1.37}}, "mean_anion_shifts_from_fluorite_A": {"tetragonal_along_a": 0.285, "polar_along_c": -0.108, "antipolar_along_c": 0.103}}, "gap_eV": {"r²SCAN+rVV10": 1.23, "HSE06": 1.83}}}, "across the cation planes": {"motion": "The threefold oxygens go on through a plane of cations, by the Pbcm structure. That moves charge the opposite way to the other two routes.", "polarisation_uC_per_cm2": {"r²SCAN+rVV10": 66.3, "r²SCAN": 67.7, "PBEsol": 66.1, "LDA": 65.9}, "steepest_slope_as_a_field_there_and_back_MV_per_cm": {"r²SCAN+rVV10": [15.3, 14.2], "r²SCAN": [16.6, 15.3], "PBEsol": [15.8, 14.6], "LDA": [15.2, 14.2]}, "r²SCAN+rVV10": {"anions'_mean_travel_against_the_cations_A": 0.725, "effective_charge_of_an_anion_over_that_travel_e": -2.02, "images": {"charge_switched_uC_per_cm2": [0.0, 7.1, 17.0, 30.8, 48.3, 67.9, 85.0, 100.8, 114.3, 124.7, 132.7], "largest_force_left_eV_per_A": 0.04}}, "top": {"r²SCAN+rVV10": {"a_b_c_A": [5.293, 5.014, 4.928], "volume_per_cation_site_A3": 32.7, "by_element": {"Y": {"coordination": 6.5, "bond_A": 2.27, "bader_charge_e": 2.23}, "Hf": {"coordination": 6.0, "bond_A": 2.11, "bader_charge_e": 2.64}, "Zr": {"coordination": 5.9, "bond_A": 2.133, "bader_charge_e": 2.58}, "O": {"coordination": 3.1, "bond_A": 2.117, "bader_charge_e": -1.35}}, "mean_anion_shifts_from_fluorite_A": {"tetragonal_along_a": 0.394, "polar_along_c": 0.629, "antipolar_along_c": 0.629}}, "gap_eV": {"r²SCAN+rVV10": 1.02, "HSE06": 1.57}}}}, "easiest_uniform_route": {"r²SCAN+rVV10": "with the layers changing roles", "PBEsol": "with the layers changing roles", "HSE06": "with the layers changing roles"}, "r²SCAN+rVV10_structure_at_the_top_with_the_layers_changing_roles": {"cell_A": [[10.44, 0.0, 0.0], [0.0, 10.157, 0.0], [0.0, 0.0, 10.167]], "fractional_positions": {"Y": "0.0035 0.9985 0.0250; 0.2387 0.5005 0.2736", "Hf": "0.0092 0.9969 0.5294; 0.9911 0.2589 0.7783; 0.0121 0.4930 0.5283; 0.9895 0.7555 0.2779; 0.2598 0.2559 0.5271; 0.2588 0.7520 0.5259; 0.5050 0.2401 0.2815; 0.4968 0.2627 0.7780; 0.5136 0.5100 0.0150; 0.5067 0.4972 0.5208; 0.4890 0.7543 0.2755; 0.7394 0.9950 0.7758; 0.7544 0.2546 0.0255; 0.7606 0.2577 0.5286; 0.7569 0.7583 0.0251", "Zr": "0.9902 0.2551 0.2761; 0.0037 0.5013 0.0256; 0.9912 0.7562 0.7742; 0.2379 0.9941 0.2810; 0.2511 0.0007 0.7733; 0.2466 0.2271 0.0001; 0.2400 0.4989 0.7780; 0.2528 0.7579 0.0265; 0.5024 0.0032 0.0283; 0.5056 0.0047 0.5214; 0.4902 0.7599 0.7716; 0.7452 0.0010 0.2745; 0.7384 0.5015 0.2740; 0.7466 0.5026 0.7726; 0.7567 0.7587 0.5242", "O": "0.1598 0.1140 0.1366; 0.0837 0.1062 0.3749; 0.1695 0.1053 0.6173; 0.1088 0.1259 0.8758; 0.0975 0.3693 0.1495; 0.1409 0.3581 0.4081; 0.1090 0.3633 0.6525; 0.1419 0.3710 0.8986; 0.1552 0.6135 0.1133; 0.0816 0.6120 0.3806; 0.1656 0.6057 0.6245; 0.0852 0.6085 0.8690; 0.1116 0.8619 0.1575; 0.1446 0.8664 0.4042; 0.1037 0.8658 0.6482; 0.1458 0.8659 0.8944; 0.4024 0.1629 0.1244; 0.3557 0.1321 0.3930; 0.4110 0.1287 0.6572; 0.3988 0.3791 0.3874; 0.3600 0.3823 0.6493; 0.3904 0.3701 0.9185; 0.4055 0.6262 0.1321; 0.3417 0.6487 0.3798; 0.4152 0.6374 0.6251; 0.3431 0.6371 0.8792; 0.3573 0.8855 0.1487; 0.3959 0.8847 0.3979; 0.3547 0.8767 0.6484; 0.3949 0.8917 0.8953; 0.6465 0.1272 0.1443; 0.6645 0.1100 0.6203; 0.5855 0.1186 0.8810; 0.5833 0.3772 0.1473; 0.6463 0.3602 0.3935; 0.6062 0.3657 0.6437; 0.6440 0.3735 0.8953; 0.6575 0.6167 0.1253; 0.5859 0.6132 0.3781; 0.6637 0.6085 0.6227; 0.5935 0.6193 0.8738; 0.6031 0.8706 0.1488; 0.6429 0.8793 0.4015; 0.6061 0.8693 0.6500; 0.6401 0.8739 0.9019; 0.8942 0.1450 0.1363; 0.8289 0.1430 0.3823; 0.9183 0.1458 0.6275; 0.8387 0.1371 0.8794; 0.8431 0.3882 0.1449; 0.8934 0.3899 0.3987; 0.8608 0.3866 0.6506; 0.8917 0.3792 0.9008; 0.9086 0.6431 0.1284; 0.8294 0.6496 0.3703; 0.9124 0.6414 0.6235; 0.8395 0.6353 0.8827; 0.8515 0.8805 0.1522; 0.8964 0.8872 0.4003; 0.8544 0.8902 0.6469; 0.8835 0.8774 0.8928"}}, "notes_on_the_results": {"doubts": ["A force of 0.21 eV/Å is left in the top of the route with the layers changing roles.", "In r²SCAN, the top of the route with the layers changing roles didn't settle, so it has no value there.", "In r²SCAN the band with the layers changing roles doubles back, so its top isn't counted as this route's barrier.", "In images of the route with the layers changing roles, our DFT code warned of no_initial_moments.", "r²SCAN+rVV10 found no saddle near the free path's top, which was only relaxed across PET-MAD's path, and wasn't relaxed in other functionals."]}, "run_times": ["tighter r²SCAN+rVV10 relaxations of the phases in our DFT code, 4 runs (93 atoms): 121 to 336 s each on 8 vCPUs (Intel Xeon).", "one route's r²SCAN+rVV10 relaxations and elastic bands in our DFT code, with starts and steps from PET-MAD, 3 runs (93 atoms): 1,988 to 7,809 s each on 8 vCPUs (AMD EPYC).", "a search for paths with PET-MAD, and its r²SCAN+rVV10 saddles in our DFT code, 2 runs (93 atoms): 2,426 to 4,140 s each on 16 vCPUs (AMD EPYC).", "r²SCAN+rVV10 single points in our DFT code, with a search for lower electronic states and Bader charges (93 atoms): 2,183 s on 16 vCPUs (AMD EPYC).", "the phases, bands and saddle relaxed again in r²SCAN, in our DFT code, with steps from PET-MAD (93 atoms): 22,328 s on 8 vCPUs (Intel Xeon).", "tighter r²SCAN relaxations of the phases in our DFT code (93 atoms): 407 s on 8 vCPUs (Intel Xeon).", "r²SCAN single points in our DFT code, with a search for lower electronic states (93 atoms): 3,872 s on 8 vCPUs (Intel Xeon).", "the phases, bands and saddle relaxed again in PBEsol, in our DFT code, with steps from PET-MAD (93 atoms): 3,053 s on 8 vCPUs (AMD EPYC).", "tighter PBEsol relaxations of the phases in our DFT code (93 atoms): 609 s on 8 vCPUs (Intel Xeon).", "PBEsol single points in our DFT code, with a search for lower electronic states (93 atoms): 335 s on 16 vCPUs (AMD EPYC).", "the phases, bands and saddle relaxed again in LDA, in our DFT code, with steps from PET-MAD (93 atoms): 3,674 s on 8 vCPUs (AMD EPYC).", "tighter LDA relaxations of the phases in our DFT code (93 atoms): 272 s on 8 vCPUs (Intel Xeon).", "LDA single points in our DFT code, with a search for lower electronic states (93 atoms): 403 s on 16 vCPUs (AMD EPYC).", "HSE06 single points in our DFT code, with a search for lower electronic states (93 atoms): 293 s on one H200.", "r²SCAN+rVV10 single points in our DFT code, with a search for lower electronic states and Berry phases (93 atoms): 1,696 s on 16 vCPUs (AMD EPYC).", "r²SCAN single points in our DFT code, with a search for lower electronic states and Berry phases (93 atoms): 4,677 s on 8 vCPUs (Intel Xeon).", "PBEsol single points in our DFT code, with a search for lower electronic states and Berry phases (93 atoms): 659 s on 16 vCPUs (Intel Xeon).", "LDA single points in our DFT code, with a search for lower electronic states and Berry phases (93 atoms): 565 s on 16 vCPUs (AMD EPYC)."]}